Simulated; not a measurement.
{"material": "amorphous Ge₀.₆Al₀.₄O₁.₁N₀.₄₇ on 4H-SiC", "family": "amorphous insulators on GaN and silicon carbide", "design": {"channel": "4H-SiC", "host": "Ge", "guest": "Al", "share": 0.4, "nitrogen": 0.3}, "what": "one periodic stack of amorphous Ge₀.₆Al₀.₄O₁.₁N₀.₄₇ and 4H-SiC(0001), with two interfaces", "formula": "Al18C120Ge27H24N24O57Si120", "method": "Quenched from the melt with the learned potential PET-MAD, and partly relaxed in r²SCAN with the channel's inner planes held. The barriers use this stack's line-up, HSE06 edges for the channel, and dielectric-dependent PBE0 edges for the vibrating glass. The channel is two mirrored halves, whose backs are capped with hydrogen and face each other across a gap.", "check_against_measurements": {"summary": "Barriers for holes were compared with 18 photoemission values from three groups, mostly of simple oxides on GaN. A change of insulator within one group's values was 0.63 eV off, against 1.03 eV for predicting no change, but among the metal oxides alone it was hardly better than predicting no change. Barriers for electrons failed the same check (1.6 eV off, no better than no change), and oxynitrides, the interface's own dipole and the other properties are unchecked.", "properties": {"barrier for holes": {"bar": "missed, with an error in a change of 0.63 eV, where 0.5 was allowed and predicting no change gives 1.03", "least_change_taken_as_resolved": "0.65 eV"}}, "failed": {"barrier for electrons": "an error in a change of 1.63 eV, against a bar of 0.50 and 1.60 for predicting no change"}}, "known_limit": "Against 12 measured cases on GaN and SiC, ten of this method's conduction edges were within about 0.8 eV, as often high as low. MgO's was about 3 eV too low, and that of an oxide of Al and Ti 1.5 eV too high. So a change in the barrier for electrons between insulators was no better than predicting none.", "caveats": ["By our own rule, a cell is partly crystallised if its cations' strongest Bragg peak is over half a perfect crystal's. Glassy ones have 0.15 to 0.4 of it, and some lie between.", "The hybrid's gaps of these glasses can miss those of real films by about 2 eV either way. Silica's is 9.9 eV against a measured 8.9 (Afanas'ev and Stesmans, 2000), and MgO's barriers on GaN are 2.3 eV for holes and 0.1 for electrons, against a measured 1.2 and 2.8 (Supardan and colleagues, 2019)."], "quench_ps": 13.8, "partly_crystallised": false, "strongest_bragg_peak_of_the_cations": 0.347, "barriers_ev": {"electrons": -0.526, "holes": 2.513}, "r2scan_gap_at_one_k_point_ev": 2.224, "largest_force_left_ev_angstrom": 0.084, "structure_from_learned_potential": {"lattice_angstrom": [[9.228, 5.328, 0.0], [-9.228, 5.328, 0.0], [0.0, 0.0, 45.058]], "sites_fractional": [["Si", 0.9951, 0.5019, 0.6075], ["Si", 0.1654, 0.8349, 0.6106], ["Si", 0.0037, 0.0016, 0.6081], ["Si", 0.1702, 0.3438, 0.61], ["Si", 0.3342, 0.6704, 0.6094], ["Si", 0.3452, 0.178, 0.6125], ["Si", 0.506, 0.5045, 0.6065], ["Si", 0.6688, 0.8338, 0.607], ["Si", 0.5082, 0.9976, 0.6107], ["Si", 0.67, 0.3313, 0.606], ["Si", 0.8333, 0.6682, 0.6063], ["Si", 0.8396, 0.1667, 0.6068], ["C", 0.1671, 0.6693, 0.5955], ["C", 0.3382, 0.0038, 0.5981], ["C", 0.1729, 0.1726, 0.5968], ["C", 0.3374, 0.5047, 0.5946], ["C", 0.5011, 0.8327, 0.5941], ["C", 0.5041, 0.336, 0.5941], ["C", 0.6691, 0.6691, 0.5926], ["C", 0.8367, 0.9992, 0.5934], ["C", 0.6695, 0.1637, 0.5939], ["C", 0.832, 0.5012, 0.5926], ["C", 0.0034, 0.8352, 0.594], ["C", 0.0023, 0.3376, 0.5939], ["Si", 0.167, 0.6674, 0.553], ["Si", 0.3342, 0.0009, 0.5541], ["Si", 0.1684, 0.168, 0.5537], ["Si", 0.3336, 0.5009, 0.5527], ["Si", 0.4998, 0.8332, 0.5525], ["Si", 0.4998, 0.3331, 0.5523], ["Si", 0.6668, 0.667, 0.5515], ["Si", 0.8339, 0.9997, 0.552], ["Si", 0.6667, 0.1653, 0.5523], ["Si", 0.833, 0.5, 0.5516], ["Si", 0.0011, 0.8338, 0.5523], ["Si", 0.0007, 0.3341, 0.5524], ["C", 0.1667, 0.5, 0.5385], ["C", 0.3333, 0.8333, 0.5385], ["C", 0.1667, 1.0, 0.5385], ["C", 0.3333, 0.3333, 0.5385], ["C", 0.5, 0.6667, 0.5385], ["C", 0.5, 0.1667, 0.5385], ["C", 0.6667, 0.5, 0.5385], ["C", 0.8333, 0.8333, 0.5385], ["C", 0.6667, 1.0, 0.5385], ["C", 0.8333, 0.3333, 0.5385], ["C", 0.0, 0.6667, 0.5385], ["C", 0.0, 0.1667, 0.5385], ["Si", 0.1667, 0.5, 0.4964], ["Si", 0.3333, 0.8333, 0.4964], ["Si", 0.1667, 1.0, 0.4964], ["Si", 0.3333, 0.3333, 0.4964], ["Si", 0.5, 0.6667, 0.4964], ["Si", 0.5, 0.1667, 0.4964], ["Si", 0.6667, 0.5, 0.4964], ["Si", 0.8333, 0.8333, 0.4964], ["Si", 0.6667, 1.0, 0.4964], ["Si", 0.8333, 0.3333, 0.4964], ["Si", 0.0, 0.6667, 0.4964], ["Si", 0.0, 0.1667, 0.4964], ["C", 0.1667, 0.6667, 0.4824], ["C", 0.3333, 0.0, 0.4824], ["C", 0.1667, 0.1667, 0.4824], ["C", 0.3333, 0.5, 0.4824], ["C", 0.5, 0.8333, 0.4824], ["C", 0.5, 0.3333, 0.4824], ["C", 0.6667, 0.6667, 0.4824], ["C", 0.8333, 0.0, 0.4824], ["C", 0.6667, 0.1667, 0.4824], ["C", 0.8333, 0.5, 0.4824], ["C", 0.0, 0.8333, 0.4824], ["C", 0.0, 0.3333, 0.4824], ["Si", 0.1667, 0.6667, 0.4405], ["Si", 0.3333, 0.0, 0.4405], ["Si", 0.1667, 0.1667, 0.4405], ["Si", 0.3333, 0.5, 0.4405], ["Si", 0.5, 0.8333, 0.4405], ["Si", 0.5, 0.3333, 0.4405], ["Si", 0.6667, 0.6667, 0.4405], ["Si", 0.8333, 0.0, 0.4405], ["Si", 0.6667, 0.1667, 0.4405], ["Si", 0.8333, 0.5, 0.4405], ["Si", 0.0, 0.8333, 0.4405], ["Si", 0.0, 0.3333, 0.4405], ["C", 1.0, 0.5, 0.4267], ["C", 0.1667, 0.8333, 0.4267], ["C", 0.0, 0.0, 0.4267], ["C", 0.1667, 0.3333, 0.4267], ["C", 0.3333, 0.6667, 0.4267], ["C", 0.3333, 0.1667, 0.4267], ["C", 0.5, 0.5, 0.4267], ["C", 0.6667, 0.8333, 0.4267], ["C", 0.5, 1.0, 0.4267], ["C", 0.6667, 0.3333, 0.4267], ["C", 0.8333, 0.6667, 0.4267], ["C", 0.8333, 0.1667, 0.4267], ["Si", 1.0, 0.5, 0.3847], ["Si", 0.1667, 0.8333, 0.3847], ["Si", 0.0, 0.0, 0.3847], ["Si", 0.1667, 0.3333, 0.3847], ["Si", 0.3333, 0.6667, 0.3847], ["Si", 0.3333, 0.1667, 0.3847], ["Si", 0.5, 0.5, 0.3847], ["Si", 0.6667, 0.8333, 0.3847], ["Si", 0.5, 1.0, 0.3847], ["Si", 0.6667, 0.3333, 0.3847], ["Si", 0.8333, 0.6667, 0.3847], ["Si", 0.8333, 0.1667, 0.3847], ["C", 0.1667, 0.6667, 0.3707], ["C", 0.3333, 0.0, 0.3707], ["C", 0.1667, 0.1667, 0.3707], ["C", 0.3333, 0.5, 0.3707], ["C", 0.5, 0.8333, 0.3707], ["C", 0.5, 0.3333, 0.3707], ["C", 0.6667, 0.6667, 0.3707], ["C", 0.8333, 0.0, 0.3707], ["C", 0.6667, 0.1667, 0.3707], ["C", 0.8333, 0.5, 0.3707], ["C", 0.0, 0.8333, 0.3707], ["C", 0.0, 0.3333, 0.3707], ["H", 0.1667, 0.6667, 0.3469], ["H", 0.3333, 0.0, 0.3469], ["H", 0.1667, 0.1667, 0.3469], ["H", 0.3333, 0.5, 0.3469], ["H", 0.5, 0.8333, 0.3469], ["H", 0.5, 0.3333, 0.3469], ["H", 0.6667, 0.6667, 0.3469], ["H", 0.8333, 0.0, 0.3469], ["H", 0.6667, 0.1667, 0.3469], ["H", 0.8333, 0.5, 0.3469], ["H", 0.0, 0.8333, 0.3469], ["H", 0.0, 0.3333, 0.3469], ["Si", 0.0008, 0.5051, 0.0005], ["Si", 0.1657, 0.8352, 0.9997], ["Si", 0.0002, 0.0053, 0.0008], ["Si", 0.1679, 0.3378, 0.0002], ["Si", 0.3293, 0.6667, 0.9994], ["Si", 0.3317, 0.1708, 0.9989], ["Si", 0.5028, 0.5072, 0.9982], ["Si", 0.6729, 0.8389, 0.999], ["Si", 0.5006, 0.9989, 0.0005], ["Si", 0.662, 0.3338, 0.0007], ["Si", 0.8315, 0.6668, 0.0004], ["Si", 0.832, 0.1698, 0.0005], ["C", 0.1651, 0.6693, 0.0149], ["C", 0.3335, 0.0036, 0.013], ["C", 0.1676, 0.1698, 0.0142], ["C", 0.3351, 0.5026, 0.0134], ["C", 0.5007, 0.8327, 0.0134], ["C", 0.498, 0.3365, 0.0131], ["C", 0.6677, 0.6693, 0.0141], ["C", 0.8349, 0.005, 0.0149], ["C", 0.6648, 0.1694, 0.0142], ["C", 0.831, 0.4998, 0.0139], ["C", 0.9981, 0.8353, 0.0132], ["C", 0.0006, 0.3379, 0.0135], ["Si", 0.1665, 0.667, 0.0561], ["Si", 0.3333, 0.0007, 0.0554], ["Si", 0.1671, 0.1673, 0.0559], ["Si", 0.3341, 0.5007, 0.0554], ["Si", 0.5, 0.8328, 0.0554], ["Si", 0.4994, 0.3339, 0.0555], ["Si", 0.6666, 0.6672, 0.0557], ["Si", 0.8334, 0.0006, 0.0561], ["Si", 0.6662, 0.1671, 0.056], ["Si", 0.8328, 0.4998, 0.056], ["Si", 0.9993, 0.8335, 0.0556], ["Si", 0.0004, 0.3343, 0.0557], ["C", 0.1667, 0.5, 0.0697], ["C", 0.3333, 0.8333, 0.0697], ["C", 0.1667, 1.0, 0.0697], ["C", 0.3333, 0.3333, 0.0697], ["C", 0.5, 0.6667, 0.0697], ["C", 0.5, 0.1667, 0.0697], ["C", 0.6667, 0.5, 0.0697], ["C", 0.8333, 0.8333, 0.0697], ["C", 0.6667, 1.0, 0.0697], ["C", 0.8333, 0.3333, 0.0697], ["C", 0.0, 0.6667, 0.0697], ["C", 0.0, 0.1667, 0.0697], ["Si", 0.1667, 0.5, 0.1118], ["Si", 0.3333, 0.8333, 0.1118], ["Si", 0.1667, 1.0, 0.1118], ["Si", 0.3333, 0.3333, 0.1118], ["Si", 0.5, 0.6667, 0.1118], ["Si", 0.5, 0.1667, 0.1118], ["Si", 0.6667, 0.5, 0.1118], ["Si", 0.8333, 0.8333, 0.1118], ["Si", 0.6667, 1.0, 0.1118], ["Si", 0.8333, 0.3333, 0.1118], ["Si", 0.0, 0.6667, 0.1118], ["Si", 0.0, 0.1667, 0.1118], ["C", 0.1667, 0.6667, 0.1258], ["C", 0.3333, 0.0, 0.1258], ["C", 0.1667, 0.1667, 0.1258], ["C", 0.3333, 0.5, 0.1258], ["C", 0.5, 0.8333, 0.1258], ["C", 0.5, 0.3333, 0.1258], ["C", 0.6667, 0.6667, 0.1258], ["C", 0.8333, 0.0, 0.1258], ["C", 0.6667, 0.1667, 0.1258], ["C", 0.8333, 0.5, 0.1258], ["C", 0.0, 0.8333, 0.1258], ["C", 0.0, 0.3333, 0.1258], ["Si", 0.1667, 0.6667, 0.1677], ["Si", 0.3333, 0.0, 0.1677], ["Si", 0.1667, 0.1667, 0.1677], ["Si", 0.3333, 0.5, 0.1677], ["Si", 0.5, 0.8333, 0.1677], ["Si", 0.5, 0.3333, 0.1677], ["Si", 0.6667, 0.6667, 0.1677], ["Si", 0.8333, 0.0, 0.1677], ["Si", 0.6667, 0.1667, 0.1677], ["Si", 0.8333, 0.5, 0.1677], ["Si", 0.0, 0.8333, 0.1677], ["Si", 0.0, 0.3333, 0.1677], ["C", 1.0, 0.5, 0.1815], ["C", 0.1667, 0.8333, 0.1815], ["C", 0.0, 0.0, 0.1815], ["C", 0.1667, 0.3333, 0.1815], ["C", 0.3333, 0.6667, 0.1815], ["C", 0.3333, 0.1667, 0.1815], ["C", 0.5, 0.5, 0.1815], ["C", 0.6667, 0.8333, 0.1815], ["C", 0.5, 1.0, 0.1815], ["C", 0.6667, 0.3333, 0.1815], ["C", 0.8333, 0.6667, 0.1815], ["C", 0.8333, 0.1667, 0.1815], ["Si", 1.0, 0.5, 0.2235], ["Si", 0.1667, 0.8333, 0.2235], ["Si", 0.0, 0.0, 0.2235], ["Si", 0.1667, 0.3333, 0.2235], ["Si", 0.3333, 0.6667, 0.2235], ["Si", 0.3333, 0.1667, 0.2235], ["Si", 0.5, 0.5, 0.2235], ["Si", 0.6667, 0.8333, 0.2235], ["Si", 0.5, 1.0, 0.2235], ["Si", 0.6667, 0.3333, 0.2235], ["Si", 0.8333, 0.6667, 0.2235], ["Si", 0.8333, 0.1667, 0.2235], ["C", 0.1667, 0.6667, 0.2375], ["C", 0.3333, 0.0, 0.2375], ["C", 0.1667, 0.1667, 0.2375], ["C", 0.3333, 0.5, 0.2375], ["C", 0.5, 0.8333, 0.2375], ["C", 0.5, 0.3333, 0.2375], ["C", 0.6667, 0.6667, 0.2375], ["C", 0.8333, 0.0, 0.2375], ["C", 0.6667, 0.1667, 0.2375], ["C", 0.8333, 0.5, 0.2375], ["C", 0.0, 0.8333, 0.2375], ["C", 0.0, 0.3333, 0.2375], ["H", 0.1667, 0.6667, 0.2613], ["H", 0.3333, 0.0, 0.2613], ["H", 0.1667, 0.1667, 0.2613], ["H", 0.3333, 0.5, 0.2613], ["H", 0.5, 0.8333, 0.2613], ["H", 0.5, 0.3333, 0.2613], ["H", 0.6667, 0.6667, 0.2613], ["H", 0.8333, 0.0, 0.2613], ["H", 0.6667, 0.1667, 0.2613], ["H", 0.8333, 0.5, 0.2613], ["H", 0.0, 0.8333, 0.2613], ["H", 0.0, 0.3333, 0.2613], ["O", 0.2367, 0.7126, 0.7562], ["Ge", 0.8115, 0.4135, 0.6676], ["O", 0.4121, 0.1956, 0.8574], ["O", 0.6764, 0.9979, 0.811], ["Ge", 0.0083, 0.8629, 0.6673], ["Al", 0.7756, 0.5046, 0.7308], ["Ge", 0.0204, 0.087, 0.7686], ["N", 0.8937, 0.1347, 0.8629], ["Ge", 0.8397, 0.8005, 0.8798], ["N", 0.4123, 0.257, 0.7951], ["N", 0.1756, 0.3754, 0.6473], ["Ge", 0.253, 0.5541, 0.7639], ["O", 0.3766, 0.6442, 0.8826], ["Ge", 0.4856, 0.256, 0.9365], ["O", 0.8224, 0.6745, 0.6424], ["O", 0.2244, 0.2311, 0.9046], ["Ge", 0.5294, 0.8457, 0.6714], ["Al", 0.0813, 0.7788, 0.7629], ["Al", 0.3598, 0.3253, 0.8743], ["Ge", 0.2687, 0.719, 0.8877], ["O", 0.0061, 0.9156, 0.7613], ["N", 0.7026, 0.8469, 0.9618], ["O", 0.6602, 0.3467, 0.9623], ["N", 0.325, 0.1868, 0.9598], ["N", 0.3755, 0.8354, 0.6958], ["O", 0.6971, 0.2322, 0.8591], ["O", 0.0509, 0.1855, 0.6946], ["O", 0.2996, 0.6539, 0.9643], ["Ge", 0.0013, 0.2636, 0.6665], ["Al", 0.9063, 0.8329, 0.7261], ["O", 0.4742, 0.7368, 0.8235], ["O", 0.1293, 0.2499, 0.7933], ["N", 0.3377, 0.6791, 0.6486], ["O", 0.0775, 0.6268, 0.6974], ["N", 0.5457, 0.9389, 0.7522], ["N", 0.5343, 0.1479, 0.9141], ["O", 0.9271, 0.6871, 0.7377], ["Al", 0.6109, 0.6301, 0.7661], ["N", 0.7208, 0.4481, 0.8201], ["O", 0.8378, 0.7862, 0.6891], ["N", 0.4066, 0.5234, 0.7685], ["N", 0.8985, 0.3295, 0.6884], ["Ge", 0.4209, 0.8613, 0.8341], ["N", 0.6761, 0.2331, 0.7877], ["Al", 0.3654, 0.5196, 0.665], ["O", 0.6893, 0.9917, 0.9129], ["Ge", 0.1026, 0.8136, 0.8363], ["Al", 0.4966, 0.6512, 0.8557], ["Al", 0.0458, 0.5285, 0.816], ["N", 0.6866, 0.4559, 0.6909], ["O", 0.0089, 0.0277, 0.964], ["N", 0.1006, 0.6372, 0.9075], ["O", 0.255, 0.937, 0.7468], ["O", 0.8843, 0.4345, 0.7431], ["Ge", 0.7644, 0.304, 0.8244], ["N", 0.411, 0.9833, 0.8076], ["O", 0.1929, 0.5376, 0.8002], ["O", 0.3651, 0.3879, 0.6929], ["Ge", 0.948, 0.5694, 0.8834], ["Ge", 0.0409, 0.1382, 0.8853], ["O", 0.9264, 0.0235, 0.8075], ["O", 0.9843, 0.1486, 0.9223], ["O", 0.464, 0.479, 0.8538], ["O", 0.8566, 0.1582, 0.6423], ["Al", 0.8284, 0.0253, 0.9446], ["O", 0.4142, 0.1673, 0.7076], ["O", 0.5279, 0.9532, 0.8662], ["Al", 0.1993, 0.3088, 0.7146], ["Ge", 0.7091, 0.998, 0.8721], ["Al", 0.6782, 0.6804, 0.9461], ["Ge", 0.5788, 0.0428, 0.786], ["O", 0.1595, 0.8242, 0.9641], ["N", 0.7054, 0.8251, 0.858], ["O", 0.1675, 0.3353, 0.9638], ["O", 0.0068, 0.957, 0.8874], ["O", 0.6859, 0.9648, 0.6952], ["N", 0.64, 0.4819, 0.7573], ["Ge", 0.0042, 0.1991, 0.8276], ["Ge", 0.6087, 0.3604, 0.7867], ["O", 0.8171, 0.6425, 0.963], ["O", 0.1581, 0.2444, 0.8533], ["N", 0.9185, 0.7079, 0.8575], ["N", 0.144, 0.8241, 0.6497], ["O", 0.5074, 0.0002, 0.9648], ["Ge", 0.0115, 0.455, 0.717], ["Ge", 0.7026, 0.9485, 0.7326], ["O", 0.0031, 0.9925, 0.6444], ["O", 0.5255, 0.5258, 0.9621], ["O", 0.7407, 0.702, 0.9098], ["O", 0.7244, 0.7157, 0.8008], ["Al", 0.678, 0.6755, 0.6656], ["N", 0.1629, 0.4443, 0.7315], ["Ge", 0.2181, 0.7282, 0.6717], ["O", 0.3774, 0.2097, 0.6485], ["Al", 0.5735, 0.2537, 0.8807], ["O", 0.9692, 0.5083, 0.6431], ["O", 0.0841, 0.9435, 0.7036], ["O", 0.9808, 0.4931, 0.8526], ["Al", 0.2446, 0.0666, 0.7235], ["O", 0.8223, 0.1617, 0.965], ["O", 0.5293, 0.984, 0.6461], ["Al", 0.8293, 0.4929, 0.9461], ["Ge", 0.3142, 0.3269, 0.7755], ["O", 0.3534, 0.8345, 0.9192], ["O", 0.9928, 0.5215, 0.9634], ["O", 0.9376, 0.3196, 0.8137], ["Al", 0.8283, 0.6383, 0.8169], ["O", 0.1664, 0.9956, 0.8268], ["N", 0.0217, 0.6957, 0.8026], ["O", 0.5144, 0.5188, 0.6434], ["O", 0.8712, 0.0794, 0.7488], ["Al", 0.739, 0.877, 0.8166], ["Ge", 0.4793, 0.3085, 0.6819], ["Ge", 0.3683, 0.8643, 0.734], ["O", 0.6644, 0.82, 0.6434], ["Al", 0.1781, 0.6916, 0.9454], ["O", 0.804, 0.4641, 0.9075], ["Ge", 0.355, 0.1112, 0.8216], ["Ge", 0.1586, 0.1903, 0.9439], ["N", 0.2426, 0.7823, 0.8517], ["Ge", 0.5226, 0.9873, 0.9268], ["O", 0.717, 0.7882, 0.7419], ["O", 0.6708, 0.3166, 0.642], ["O", 0.5074, 0.3607, 0.9029], ["O", 0.5236, 0.6725, 0.6858], ["N", 0.2039, 0.1937, 0.7453]]}, "structure_after_r2scan": {"lattice_angstrom": [[9.228, 5.328, 0.0], [-9.228, 5.328, 0.0], [0.0, 0.0, 45.058]], "sites_fractional": [["Si", 0.9918, 0.4981, 0.6078], ["Si", 0.1625, 0.8314, 0.6104], ["Si", 0.001, 0.9986, 0.6081], ["Si", 0.1677, 0.3402, 0.6099], ["Si", 0.3313, 0.6673, 0.609], ["Si", 0.3424, 0.1748, 0.6122], ["Si", 0.5038, 0.502, 0.6064], ["Si", 0.6659, 0.8325, 0.6066], ["Si", 0.5051, 0.9958, 0.6105], ["Si", 0.6674, 0.3283, 0.6059], ["Si", 0.8313, 0.6669, 0.6061], ["Si", 0.8371, 0.164, 0.6066], ["C", 0.164, 0.6657, 0.5955], ["C", 0.3355, 0.0012, 0.5982], ["C", 0.1703, 0.1698, 0.5969], ["C", 0.3352, 0.502, 0.5947], ["C", 0.4983, 0.8309, 0.594], ["C", 0.502, 0.3339, 0.5942], ["C", 0.6668, 0.6673, 0.5927], ["C", 0.8345, 0.997, 0.5935], ["C", 0.6675, 0.1616, 0.5939], ["C", 0.8297, 0.4995, 0.5929], ["C", 0.0012, 0.833, 0.594], ["C", 0.0002, 0.3352, 0.594], ["Si", 0.1663, 0.6667, 0.5529], ["Si", 0.3337, 0.0004, 0.554], ["Si", 0.1678, 0.1674, 0.5536], ["Si", 0.3333, 0.5004, 0.5526], ["Si", 0.4993, 0.8328, 0.5524], ["Si", 0.4996, 0.3329, 0.5523], ["Si", 0.6665, 0.6667, 0.5515], ["Si", 0.8335, 0.9992, 0.552], ["Si", 0.6664, 0.1649, 0.5522], ["Si", 0.8326, 0.4999, 0.5517], ["Si", 0.0007, 0.8334, 0.5523], ["Si", 0.0003, 0.3338, 0.5524], ["C", 0.1667, 0.5, 0.5385], ["C", 0.3333, 0.8333, 0.5385], ["C", 0.1667, 1.0, 0.5385], ["C", 0.3333, 0.3333, 0.5385], ["C", 0.5, 0.6667, 0.5385], ["C", 0.5, 0.1667, 0.5385], ["C", 0.6667, 0.5, 0.5385], ["C", 0.8333, 0.8333, 0.5385], ["C", 0.6667, 1.0, 0.5385], ["C", 0.8333, 0.3333, 0.5385], ["C", 0.0, 0.6667, 0.5385], ["C", 0.0, 0.1667, 0.5385], ["Si", 0.1667, 0.5, 0.4964], ["Si", 0.3333, 0.8333, 0.4964], ["Si", 0.1667, 1.0, 0.4964], ["Si", 0.3333, 0.3333, 0.4964], ["Si", 0.5, 0.6667, 0.4964], ["Si", 0.5, 0.1667, 0.4964], ["Si", 0.6667, 0.5, 0.4964], ["Si", 0.8333, 0.8333, 0.4964], ["Si", 0.6667, 1.0, 0.4964], ["Si", 0.8333, 0.3333, 0.4964], ["Si", 0.0, 0.6667, 0.4964], ["Si", 0.0, 0.1667, 0.4964], ["C", 0.1667, 0.6667, 0.4824], ["C", 0.3333, 0.0, 0.4824], ["C", 0.1667, 0.1667, 0.4824], ["C", 0.3333, 0.5, 0.4824], ["C", 0.5, 0.8333, 0.4824], ["C", 0.5, 0.3333, 0.4824], ["C", 0.6667, 0.6667, 0.4824], ["C", 0.8333, 0.0, 0.4824], ["C", 0.6667, 0.1667, 0.4824], ["C", 0.8333, 0.5, 0.4824], ["C", 0.0, 0.8333, 0.4824], ["C", 0.0, 0.3333, 0.4824], ["Si", 0.1667, 0.6667, 0.4405], ["Si", 0.3333, 0.0, 0.4405], ["Si", 0.1667, 0.1667, 0.4405], ["Si", 0.3333, 0.5, 0.4405], ["Si", 0.5, 0.8333, 0.4405], ["Si", 0.5, 0.3333, 0.4405], ["Si", 0.6667, 0.6667, 0.4405], ["Si", 0.8333, 0.0, 0.4405], ["Si", 0.6667, 0.1667, 0.4405], ["Si", 0.8333, 0.5, 0.4405], ["Si", 0.0, 0.8333, 0.4405], ["Si", 0.0, 0.3333, 0.4405], ["C", 1.0, 0.5, 0.4267], ["C", 0.1667, 0.8333, 0.4267], ["C", 0.0, 0.0, 0.4267], ["C", 0.1667, 0.3333, 0.4267], ["C", 0.3333, 0.6667, 0.4267], ["C", 0.3333, 0.1667, 0.4267], ["C", 0.5, 0.5, 0.4267], ["C", 0.6667, 0.8333, 0.4267], ["C", 0.5, 1.0, 0.4267], ["C", 0.6667, 0.3333, 0.4267], ["C", 0.8333, 0.6667, 0.4267], ["C", 0.8333, 0.1667, 0.4267], ["Si", 1.0, 0.5, 0.3847], ["Si", 0.1667, 0.8333, 0.3847], ["Si", 0.0, 0.0, 0.3847], ["Si", 0.1667, 0.3333, 0.3847], ["Si", 0.3333, 0.6667, 0.3847], ["Si", 0.3333, 0.1667, 0.3847], ["Si", 0.5, 0.5, 0.3847], ["Si", 0.6667, 0.8333, 0.3847], ["Si", 0.5, 1.0, 0.3847], ["Si", 0.6667, 0.3333, 0.3847], ["Si", 0.8333, 0.6667, 0.3847], ["Si", 0.8333, 0.1667, 0.3847], ["C", 0.1667, 0.6667, 0.3707], ["C", 0.3333, 0.0, 0.3707], ["C", 0.1667, 0.1667, 0.3707], ["C", 0.3333, 0.5, 0.3707], ["C", 0.5, 0.8333, 0.3707], ["C", 0.5, 0.3333, 0.3707], ["C", 0.6667, 0.6667, 0.3707], ["C", 0.8333, 0.0, 0.3707], ["C", 0.6667, 0.1667, 0.3707], ["C", 0.8333, 0.5, 0.3707], ["C", 0.0, 0.8333, 0.3707], ["C", 0.0, 0.3333, 0.3707], ["H", 0.1667, 0.6667, 0.3469], ["H", 0.3333, 0.0, 0.3469], ["H", 0.1667, 0.1667, 0.3469], ["H", 0.3333, 0.5, 0.3469], ["H", 0.5, 0.8333, 0.3469], ["H", 0.5, 0.3333, 0.3469], ["H", 0.6667, 0.6667, 0.3469], ["H", 0.8333, 0.0, 0.3469], ["H", 0.6667, 0.1667, 0.3469], ["H", 0.8333, 0.5, 0.3469], ["H", 0.0, 0.8333, 0.3469], ["H", 0.0, 0.3333, 0.3469], ["Si", 0.9998, 0.5021, 0.0008], ["Si", 0.1652, 0.8327, 0.9996], ["Si", 0.0001, 0.0028, 0.0011], ["Si", 0.1674, 0.3355, 0.9999], ["Si", 0.3283, 0.6639, 0.9996], ["Si", 0.3314, 0.1679, 0.999], ["Si", 0.5018, 0.5047, 0.9984], ["Si", 0.6721, 0.8361, 0.9991], ["Si", 0.4998, 0.996, 0.0008], ["Si", 0.661, 0.3307, 0.001], ["Si", 0.8312, 0.6645, 0.0005], ["Si", 0.8314, 0.1671, 0.0004], ["C", 0.1644, 0.6671, 0.0149], ["C", 0.333, 0.0011, 0.0129], ["C", 0.1673, 0.168, 0.0141], ["C", 0.3342, 0.5003, 0.0133], ["C", 0.4999, 0.8302, 0.0134], ["C", 0.4976, 0.3344, 0.013], ["C", 0.6673, 0.6671, 0.0141], ["C", 0.8345, 0.0027, 0.0148], ["C", 0.6644, 0.1669, 0.0141], ["C", 0.8303, 0.4972, 0.0138], ["C", 0.9981, 0.8333, 0.0131], ["C", 0.0001, 0.3353, 0.0133], ["Si", 0.1664, 0.6667, 0.0561], ["Si", 0.3331, 0.0001, 0.0554], ["Si", 0.1671, 0.167, 0.0559], ["Si", 0.3339, 0.5002, 0.0554], ["Si", 0.5, 0.8322, 0.0554], ["Si", 0.4992, 0.3334, 0.0555], ["Si", 0.6665, 0.6669, 0.0557], ["Si", 0.8333, 0.0002, 0.0561], ["Si", 0.6662, 0.1667, 0.056], ["Si", 0.8326, 0.4992, 0.0561], ["Si", 0.9992, 0.8331, 0.0556], ["Si", 0.0004, 0.3338, 0.0556], ["C", 0.1667, 0.5, 0.0697], ["C", 0.3333, 0.8333, 0.0697], ["C", 0.1667, 1.0, 0.0697], ["C", 0.3333, 0.3333, 0.0697], ["C", 0.5, 0.6667, 0.0697], ["C", 0.5, 0.1667, 0.0697], ["C", 0.6667, 0.5, 0.0697], ["C", 0.8333, 0.8333, 0.0697], ["C", 0.6667, 1.0, 0.0697], ["C", 0.8333, 0.3333, 0.0697], ["C", 0.0, 0.6667, 0.0697], ["C", 0.0, 0.1667, 0.0697], ["Si", 0.1667, 0.5, 0.1118], ["Si", 0.3333, 0.8333, 0.1118], ["Si", 0.1667, 1.0, 0.1118], ["Si", 0.3333, 0.3333, 0.1118], ["Si", 0.5, 0.6667, 0.1118], ["Si", 0.5, 0.1667, 0.1118], ["Si", 0.6667, 0.5, 0.1118], ["Si", 0.8333, 0.8333, 0.1118], ["Si", 0.6667, 1.0, 0.1118], ["Si", 0.8333, 0.3333, 0.1118], ["Si", 0.0, 0.6667, 0.1118], ["Si", 0.0, 0.1667, 0.1118], ["C", 0.1667, 0.6667, 0.1258], ["C", 0.3333, 0.0, 0.1258], ["C", 0.1667, 0.1667, 0.1258], ["C", 0.3333, 0.5, 0.1258], ["C", 0.5, 0.8333, 0.1258], ["C", 0.5, 0.3333, 0.1258], ["C", 0.6667, 0.6667, 0.1258], ["C", 0.8333, 0.0, 0.1258], ["C", 0.6667, 0.1667, 0.1258], ["C", 0.8333, 0.5, 0.1258], ["C", 0.0, 0.8333, 0.1258], ["C", 0.0, 0.3333, 0.1258], ["Si", 0.1667, 0.6667, 0.1677], ["Si", 0.3333, 0.0, 0.1677], ["Si", 0.1667, 0.1667, 0.1677], ["Si", 0.3333, 0.5, 0.1677], ["Si", 0.5, 0.8333, 0.1677], ["Si", 0.5, 0.3333, 0.1677], ["Si", 0.6667, 0.6667, 0.1677], ["Si", 0.8333, 0.0, 0.1677], ["Si", 0.6667, 0.1667, 0.1677], ["Si", 0.8333, 0.5, 0.1677], ["Si", 0.0, 0.8333, 0.1677], ["Si", 0.0, 0.3333, 0.1677], ["C", 1.0, 0.5, 0.1815], ["C", 0.1667, 0.8333, 0.1815], ["C", 0.0, 0.0, 0.1815], ["C", 0.1667, 0.3333, 0.1815], ["C", 0.3333, 0.6667, 0.1815], ["C", 0.3333, 0.1667, 0.1815], ["C", 0.5, 0.5, 0.1815], ["C", 0.6667, 0.8333, 0.1815], ["C", 0.5, 1.0, 0.1815], ["C", 0.6667, 0.3333, 0.1815], ["C", 0.8333, 0.6667, 0.1815], ["C", 0.8333, 0.1667, 0.1815], ["Si", 1.0, 0.5, 0.2235], ["Si", 0.1667, 0.8333, 0.2235], ["Si", 0.0, 0.0, 0.2235], ["Si", 0.1667, 0.3333, 0.2235], ["Si", 0.3333, 0.6667, 0.2235], ["Si", 0.3333, 0.1667, 0.2235], ["Si", 0.5, 0.5, 0.2235], ["Si", 0.6667, 0.8333, 0.2235], ["Si", 0.5, 1.0, 0.2235], ["Si", 0.6667, 0.3333, 0.2235], ["Si", 0.8333, 0.6667, 0.2235], ["Si", 0.8333, 0.1667, 0.2235], ["C", 0.1667, 0.6667, 0.2375], ["C", 0.3333, 0.0, 0.2375], ["C", 0.1667, 0.1667, 0.2375], ["C", 0.3333, 0.5, 0.2375], ["C", 0.5, 0.8333, 0.2375], ["C", 0.5, 0.3333, 0.2375], ["C", 0.6667, 0.6667, 0.2375], ["C", 0.8333, 0.0, 0.2375], ["C", 0.6667, 0.1667, 0.2375], ["C", 0.8333, 0.5, 0.2375], ["C", 0.0, 0.8333, 0.2375], ["C", 0.0, 0.3333, 0.2375], ["H", 0.1667, 0.6667, 0.2613], ["H", 0.3333, 0.0, 0.2613], ["H", 0.1667, 0.1667, 0.2613], ["H", 0.3333, 0.5, 0.2613], ["H", 0.5, 0.8333, 0.2613], ["H", 0.5, 0.3333, 0.2613], ["H", 0.6667, 0.6667, 0.2613], ["H", 0.8333, 0.0, 0.2613], ["H", 0.6667, 0.1667, 0.2613], ["H", 0.8333, 0.5, 0.2613], ["H", 0.0, 0.8333, 0.2613], ["H", 0.0, 0.3333, 0.2613], ["O", 0.2335, 0.6982, 0.7564], ["Ge", 0.8055, 0.3967, 0.6679], ["O", 0.4038, 0.1777, 0.8572], ["O", 0.6669, 0.9768, 0.8098], ["Ge", 0.9934, 0.847, 0.6663], ["Al", 0.7687, 0.4866, 0.7313], ["Ge", 0.0126, 0.0726, 0.768], ["N", 0.8882, 0.1184, 0.8624], ["Ge", 0.8342, 0.7868, 0.8797], ["N", 0.4042, 0.2415, 0.7955], ["N", 0.173, 0.3701, 0.6476], ["Ge", 0.2465, 0.5388, 0.764], ["O", 0.3737, 0.6313, 0.883], ["Ge", 0.4852, 0.2455, 0.9367], ["O", 0.8211, 0.6781, 0.6427], ["O", 0.2205, 0.2199, 0.904], ["Ge", 0.5195, 0.8402, 0.6707], ["Al", 0.071, 0.765, 0.7631], ["Al", 0.3569, 0.312, 0.8742], ["Ge", 0.2681, 0.7085, 0.8884], ["O", 0.9975, 0.9007, 0.7611], ["N", 0.7024, 0.8429, 0.9618], ["O", 0.658, 0.3405, 0.9621], ["N", 0.3244, 0.1822, 0.9596], ["N", 0.3666, 0.8298, 0.6953], ["O", 0.6927, 0.2189, 0.8595], ["O", 0.0483, 0.1731, 0.6942], ["O", 0.2979, 0.6491, 0.9645], ["Ge", 0.9992, 0.2531, 0.6664], ["Al", 0.8974, 0.8166, 0.726], ["O", 0.4615, 0.7178, 0.8237], ["O", 0.1207, 0.2352, 0.7928], ["N", 0.3329, 0.6737, 0.6486], ["O", 0.0744, 0.6159, 0.6981], ["N", 0.5366, 0.9236, 0.7516], ["N", 0.5312, 0.1349, 0.9145], ["O", 0.9167, 0.671, 0.7381], ["Al", 0.603, 0.614, 0.7663], ["N", 0.7176, 0.4323, 0.8198], ["O", 0.8252, 0.7756, 0.6894], ["N", 0.3992, 0.5071, 0.7691], ["N", 0.8962, 0.3169, 0.6887], ["Ge", 0.4149, 0.8465, 0.8342], ["N", 0.667, 0.2158, 0.7878], ["Al", 0.361, 0.5122, 0.6651], ["O", 0.6872, 0.9807, 0.9128], ["Ge", 0.0973, 0.7971, 0.8367], ["Al", 0.4904, 0.6362, 0.8555], ["Al", 0.0355, 0.5111, 0.8157], ["N", 0.6813, 0.4319, 0.6922], ["O", 0.0088, 0.0241, 0.964], ["N", 0.0998, 0.6269, 0.9078], ["O", 0.2446, 0.9206, 0.7467], ["O", 0.8823, 0.4224, 0.744], ["Ge", 0.7555, 0.2849, 0.8244], ["N", 0.4041, 0.9675, 0.8076], ["O", 0.1822, 0.5202, 0.7999], ["O", 0.3635, 0.3802, 0.693], ["Ge", 0.9465, 0.5571, 0.8838], ["Ge", 0.0372, 0.1264, 0.8852], ["O", 0.9202, 0.009, 0.8071], ["O", 0.9825, 0.1405, 0.9219], ["O", 0.4587, 0.4645, 0.8534], ["O", 0.8528, 0.1542, 0.6423], ["Al", 0.8297, 0.0207, 0.9453], ["O", 0.4028, 0.1522, 0.707], ["O", 0.5247, 0.9414, 0.8658], ["Al", 0.1965, 0.2962, 0.7143], ["Ge", 0.7042, 0.984, 0.8722], ["Al", 0.676, 0.6752, 0.9464], ["Ge", 0.5699, 0.0255, 0.7855], ["O", 0.1585, 0.8199, 0.9639], ["N", 0.6992, 0.8107, 0.8578], ["O", 0.1674, 0.3308, 0.9634], ["O", 0.0007, 0.9441, 0.8872], ["O", 0.6767, 0.9568, 0.695], ["N", 0.6317, 0.465, 0.7575], ["Ge", 0.9991, 0.1841, 0.8274], ["Ge", 0.6009, 0.3446, 0.787], ["O", 0.8155, 0.6381, 0.963], ["O", 0.1524, 0.2305, 0.8528], ["N", 0.9136, 0.6938, 0.8577], ["N", 0.1347, 0.8136, 0.6495], ["O", 0.5052, 0.9954, 0.965], ["Ge", 0.0074, 0.4429, 0.7171], ["Ge", 0.6934, 0.933, 0.732], ["O", 0.9987, 0.9863, 0.6446], ["O", 0.5238, 0.5223, 0.9622], ["O", 0.7344, 0.69, 0.9098], ["O", 0.7191, 0.7, 0.801], ["Al", 0.6697, 0.6777, 0.6647], ["N", 0.1589, 0.4307, 0.7313], ["Ge", 0.2094, 0.7189, 0.6712], ["O", 0.3731, 0.2058, 0.6485], ["Al", 0.563, 0.2326, 0.8805], ["O", 0.963, 0.4995, 0.6436], ["O", 0.0726, 0.9246, 0.7033], ["O", 0.9817, 0.4824, 0.853], ["Al", 0.2335, 0.0483, 0.7226], ["O", 0.8216, 0.1572, 0.9648], ["O", 0.5229, 0.9804, 0.6461], ["Al", 0.8267, 0.4878, 0.9465], ["Ge", 0.3056, 0.31, 0.7754], ["O", 0.3532, 0.8248, 0.9194], ["O", 0.9908, 0.5173, 0.9635], ["O", 0.9292, 0.3029, 0.814], ["Al", 0.823, 0.623, 0.8173], ["O", 0.1576, 0.9783, 0.8265], ["N", 0.0157, 0.6806, 0.8027], ["O", 0.5133, 0.5177, 0.6435], ["O", 0.8627, 0.0632, 0.7482], ["Al", 0.7364, 0.8631, 0.8164], ["Ge", 0.4752, 0.2968, 0.6819], ["Ge", 0.3588, 0.849, 0.7337], ["O", 0.6575, 0.8181, 0.6432], ["Al", 0.1738, 0.6835, 0.9461], ["O", 0.8028, 0.4568, 0.908], ["Ge", 0.3463, 0.0937, 0.8213], ["Ge", 0.1585, 0.1846, 0.9439], ["N", 0.2408, 0.775, 0.8529], ["Ge", 0.522, 0.9761, 0.9275], ["O", 0.7066, 0.7728, 0.7422], ["O", 0.6658, 0.3101, 0.6419], ["O", 0.5029, 0.3445, 0.9023], ["O", 0.5155, 0.6674, 0.6858], ["N", 0.1957, 0.1776, 0.7451]]}, "definitions": "The barrier for holes is the channel's valence edge less the insulator's, and that for electrons is the insulator's conduction edge less the channel's. By our own rule, the glass's valence edge passes over one filled level for every 20 anions, which in oxides usually puts it 0.2 to 0.7 eV under the highest, and with nitrogen can put it further. Its conduction edge passes over up to as many empty levels that are spread over fewer than ten atoms.", "run_times": ["r²SCAN and HSE06 on the channel's crystal (8 atoms): 8 s on 16 vCPUs (Intel Xeon).", "melt, quench and vibrations of the glass with PET-MAD, 6 runs (123 atoms): 1,290 to 2,899 s each on 4 vCPUs (AMD EPYC, Intel Xeon).", "r²SCAN relaxation of the glass in the DFT code, 6 runs (123 atoms): 88 to 394 s each on 16 vCPUs (AMD EPYC, Intel Xeon).", "levels of the glass in the DFT code, once with HSE06 and twice with dielectric-dependent PBE0, 6 runs (123 atoms): 463 to 954 s each on 16 vCPUs (AMD EPYC, Intel Xeon).", "melt and quench of the insulator on the channel with PET-MAD, 10 runs (294 atoms): 777 to 1,402 s each on 16 vCPUs (AMD EPYC, Intel Xeon).", "r²SCAN relaxation of the stack in the DFT code, 10 runs (390 atoms): 213 to 458 s each on 16 vCPUs (AMD EPYC, Intel Xeon)."]}